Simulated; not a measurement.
{"formula": "PdPt3In2Te6", "space_group": "P-3m1", "property": "optical response and colour of a metal", "method": {"name": "r²SCAN+rVV10", "program": "dft", "known_error": "In our tests on 21 metals, its reflectance near 633 nm missed the measured one by 4 percentage points in the median, but by 19 to 28 in copper, TiN and AuAl₂, and in an earlier test by 38 in VN."}, "notes": ["The spectrum is that of independent particles, without local fields or spin–orbit coupling. The free electrons' damping isn't calculated, but taken as 0.1 eV. The transitions between bands are smeared by 0.1 eV, and their lifetimes, which would smooth peaks and dips, are left out.", "A reflectance is a flat surface's at normal incidence, and the colour is that of its mirror reflection in daylight. They and ε are means over polarisations. The film is free-standing and has that mean ε, and the sunlight is AM1.5G. The sphere is far smaller than the wavelength, and a value for a range is a mean over photon energy.", "The lowest plasmon is taken as the first energy at which ε₁ rises through zero with an ε₂ under 2, or under 5 if that zero is sharp. The strongest peak of energy loss can lie far higher. Over 8 eV ε₁ often grazes zero, so the plasmon can be many eV wide, and another zero could have counted. Its energy hasn't been tested against measurement."], "values": {"unscreened_plasma_energy_of_free_electrons_eV": 3.37, "least_unscreened_plasma_energy_over_polarisations_eV": 2.62, "polarisation_of_plasmon_and_onset": "across c", "lowest_plasmon_eV": 16.92, "interband_onset_eV": null, "reflectance_percent": {"450 nm": 59, "550 nm": 57, "633 nm": 56, "650 nm": 57}, "permittivity_at_633_nm": {"ε1": 0.42, "ε2": 24}, "interband_ε2": {"0.5 eV": 56, "0.75 eV": 46, "1 eV": 29, "1.25 eV": 25, "1.5 eV": 27, "2 eV": 24, "3 eV": 13, "5 eV": 6.3}, "colour_CIELAB": {"L*": 80, "a*": 0, "b*": -2, "C*": 2}, "sunlight_absorbed_by_an_opaque_piece_percent": 42, "daylight_through_a_10_nm_film_percent": 19, "width_of_hyperbolic_range_eV": 0.0, "absorption_of_a_small_sphere_in_water_um2_per_um3": {"400 to 700 nm": 14, "700 to 1350 nm": 4.8}, "mean_interband_ε2_from_800_to_2500_nm": 35}, "structure": {"cell": {"a": 7.971, "c": 5.359}, "sites": [["Pd", "1a", 0, 0, 0], ["Pt", "3e", 0.5, 0, 0], ["In", "2d", "1/3", "2/3", 0.3034], ["Te", "6i", 0.1721, 0.8279, 0.7458]], "relaxed_in": "r²SCAN+rVV10", "starting_structure": "a calculated one from the Open Quantum Materials Database"}, "ground_state": {"method": "r²SCAN+rVV10", "program": "dft", "energy_above_hull_meV_per_atom": 0, "magnetic_order": "none"}, "notes_on_the_results": {"notes": ["The free electrons' plasma energy is 3.37 eV (3.7 across c and 2.6 along c). The plasmon is given for light polarised across c, where the crystal conducts best. That polarisation's ε₁ first rises through zero at 1.14 eV, but with an ε₂ of 27 that is too damped to count as a plasmon. The lowest zero that is sharp, or has little loss, is the plasmon at 16.92 eV.", "For light polarised across c, the ε₂ of the transitions between bands is already over 1 at 0.3 eV, the lowest energy that is looked at, so no onset is given. A clear window, in which it stays under 1 just above the plasmon, is looked for only where the plasmon lies under 5 eV.", "At 633 nm, by axis, ε is −1.0 + 26i across c and 3.3 + 20i along c. Depending on the polarisation, it reflects 59% across c and 51% along c, a contrast of 7 points by the unrounded values.", "The absorption of a small sphere of it in water has no strong, clear peak between 0.5 and 5 eV, but rises to 81 μm² per μm³ by 5 eV. The sphere's plasmon needs ε₁ near −3.5 and a small ε₂.", "From 1.79 eV to 2.62 eV, ε₁ is negative for one polarisation and positive for another, and that is the widest of several such stretches. But to count as hyperbolic it has to be larger in size than ε₂ in both, and no such range is 0.05 eV wide. Within that stretch it comes nearest at 2.32 eV, where ε is −5.2 + 23i across c and 3.2 + 19i along c."]}, "run_times": {"this_property": ["r²SCAN+rVV10 single point with independent-particle optics (12 atoms, 243 k-points, 200 bands, k·p interpolation between the k-points): 2.4 min on 4 vCPUs (AMD EPYC)."]}}